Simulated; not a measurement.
{"formula": "TaWO4", "space_group": "Cmmm", "property": "electric field gradients and quadrupole couplings", "method": {"name": "r²SCAN+U (U = 3 eV on W)", "program": "dft", "known_error": "In our tests on 74 crystals, none a known magnet or with a U, 83 quadrupole couplings lay typically 10% from the measured ones, but small ones can be far off, and in four salts with nearly degenerate d orbitals Fe's Mössbauer splittings were mostly 1.6 to 3 times too large."}, "notes": ["The gradients are for atoms at rest. Vzz is the tensor's principal value of largest size. A coupling is the size of eQVzz/h, for the isotope's tabulated quadrupole moment Q (Stone, IAEA, INDC(NDS)-0833, 2021). A site's number counts its element's sites in the structure's order.", "Spin–orbit coupling is left out, which can move the gradients at and beside Ta and W. In our tests it moved some heavy elements' by next to nothing, and Bi's in Bi₂Se₃ by over half.", "We haven't compared a gradient at W with measurement, so the known error doesn't cover it.", "The gradients are those of the magnetic state, whose order, uneven filling of the orbitals or slight distortion can give a site a gradient or an asymmetry that the structure's symmetry forbids. Where it makes a site's atoms differ, the largest is given. An NQR line leaves out the hyperfine field of that order, which would split it.", "The remaining notes are on the crystal's structure and ground state.", "The gap in r²SCAN+U may be too narrow, but a U on Mo or W can also open a gap in a crystal that is really a metal.", "The magnetic orders were compared without spin–orbit coupling, which is strong on W, and can change which is lowest.", "r²SCAN+U can choose the wrong magnetic order, or give one to a crystal that really has none."], "caution": "Some of these results are doubtful; see the notes after them.", "structure": {"cell": {"a": 6.777, "b": 6.823, "c": 3.116}, "sites": [["Ta", "2a", 0, 0, 0], ["W", "2c", 0.5, 0, 0.5], ["O", "4g", 0.2888, 0, 0], ["O", "4j", 0, 0.1869, 0.5]], "relaxed_in": "r²SCAN+U (U = 3 eV on W)", "starting_structure": "a calculated one from the Alexandria database"}, "values": {"sites": {"Ta": {"Vzz_1e21_V_per_m2": -30.7, "asymmetry": 0.85, "isotope": "181Ta", "quadrupole_coupling_size_MHz": 2353, "highest_NQR_line_MHz": 465}, "W": {"Vzz_1e21_V_per_m2": 10.5, "asymmetry": 0.01}, "O1": {"Vzz_1e21_V_per_m2": -3.37, "asymmetry": 0.15, "Vzz_axis": "along b", "isotope": "17O", "quadrupole_coupling_size_MHz": 2.08, "highest_NQR_line_MHz": 0.622}, "O2": {"Vzz_1e21_V_per_m2": -4.91, "asymmetry": 0.63, "Vzz_axis": "along a", "isotope": "17O", "quadrupole_coupling_size_MHz": 3.04, "highest_NQR_line_MHz": 0.855}}}, "ground_state": {"method": "r²SCAN+U", "program": "dft", "energy_above_hull_meV_per_atom": 76, "magnetic_order": "antiferromagnetic"}, "notes_on_the_results": {"notes": ["By Löwdin's projections, O1's p orbital along the axis of Vzz holds 1.73 electrons, and the two across it 1.65 each on average; O2's p orbital along the axis of Vzz holds 1.73 electrons, and the two across it 1.63 each on average. These counts move charge from anions to cations, so they compare only between sites with like neighbours, and to about 0.03 electron. In our tests an imbalance of under 0.2 electron followed the gradient poorly.", "Where the asymmetry is near 1, Vzz's sign and axis say little.", "The remaining notes are on the crystal's structure and ground state.", "The lowest calculated mixture of competing phases rests on the fitted energy of W, with which that metal's compounds are usually off by 0.1 eV for each of its atoms, and seldom by over 0.3. Alloys and other metal-rich compounds of W are left out in r²SCAN+U, and one of them might lower the mixture.", "A U works against bonds between atoms of Mo or W, and favours moments in their place: in our tests with r²SCAN, it removed the pairs of MoO₂'s measured structure, and took the real La₂Mo₂O₇ from 9 to 67 meV per atom above the hull. Here such atoms have moments and lie near enough to bond, so those moments, the structure and any gap may be false, and the crystal may seem more stable than it is."]}, "run_times": {"this_property": ["r²SCAN+U single point with electric field gradients (12 atoms, 256 k-points, spin-polarised): 23 s on 4 vCPUs (AMD EPYC).", "r²SCAN+U single point (12 atoms, 256 k-points, spin-polarised): 24 s on 4 vCPUs (AMD EPYC).", "Together these used 3.1 vCPU-minutes."]}}